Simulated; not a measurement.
{"formula": "KDy(C2O4)(SO4)·H2O", "space_group": "P2_1/c", "property": "orbital make-up of the electronic states", "method": {"name": "r²SCAN+rVV10, with Löwdin's projections of the states", "program": "our DFT code", "known_error": "In our tests on 61 crystals, our DFT code and VASP agreed within 0.05 eV on a centre and 1 point on a share nine times in ten, but another choice of orbitals often changes a share by 10 to 60% of itself, and typically moves a centre by 0.1 eV, or by 0.3 for an early metal's d and 0.7 for a metal's p."}, "notes": ["Our DFT code projects the states on free atoms' orbitals, made orthogonal by Löwdin's method, and our own script averages over energy, so counts and shares are approximate.", "A shell's centre is the mean energy of the middle 80% of its filled states, over all its element's atoms, and its marks are the means around their 10% and 90% points. Its count includes its share of the bonds, so a formally empty shell has one too.", "Energies are from the valence-band top, and states are counted down to −12 eV, or −17 for K 3p. A shell may have gaps between its marks, so its centre is a mean and needn't be a level. Weight in a distant band can pull a mark far out, and the centre too.", "The shares of the highest filled and the lowest empty state are means over any states that are degenerate with them. Those within 0.3 eV can differ, since a flatter band nearby can outweigh that state.", "The rest of the states lies in shells that aren't named, such as most elements' outer s, or in no orbital, as between the atoms. Most metals' empty p shells aren't projected on, so their neighbours' counts and shares take in part of that weight.", "The d shell of Dy is wide enough to take in part of the neighbours' states, so its weight in the filled states can be too high.", "The remaining notes are on the crystal's structure and ground state.", "Dy is calculated as trivalent, with its 4f electrons held in the core, so their moment and levels are left out. Its PAW file is pslibrary's, regenerated with an added f projector that was set by agreement with VASP.", "The gap in r²SCAN+rVV10 is usually too narrow, but the 4f levels that are left out, above all Pr's and Tb's, can really lie inside a wide gap, and make the real one narrower still."], "caution": "Some of these results are doubtful; see the notes after them.", "values": {"filled_shells": {"K 3p": {"electrons_per_atom": 6.0, "centre_eV": -11.13, "lower_mark_eV": -11.3, "upper_mark_eV": -10.9}, "Dy 5d": {"electrons_per_atom": 1.2, "centre_eV": -4.23, "lower_mark_eV": -7.8, "upper_mark_eV": -1.0}, "H 1s": {"electrons_per_atom": 0.4, "centre_eV": -7.17, "lower_mark_eV": -8.1, "upper_mark_eV": -4.6}, "C 2p": {"electrons_per_atom": 1.8, "centre_eV": -6.52, "lower_mark_eV": -10.8, "upper_mark_eV": -2.8}, "S 3p": {"electrons_per_atom": 1.2, "centre_eV": -5.88, "lower_mark_eV": -6.6, "upper_mark_eV": -3.7}, "O 2p": {"electrons_per_atom": 4.8, "centre_eV": -3.08, "lower_mark_eV": -7.0, "upper_mark_eV": -0.4}}, "shares_within_0.3_eV_of_the_valence_band_top_percent": {"O 2p": 96, "C 2p": 1, "Dy 5d": 1, "the rest": 2}, "shares_within_0.3_eV_of_the_conduction_band_bottom_percent": {"C 2p": 48, "O 2p": 42, "Dy 5d": 5, "H 1s": 1, "the rest": 5}, "shares_of_the_highest_filled_state_percent": {"O 2p": 99, "the rest": 1}, "shares_of_the_lowest_empty_state_percent": {"C 2p": 49, "O 2p": 38, "Dy 5d": 6, "H 1s": 1, "the rest": 6}}, "structure": {"cell": {"a": 6.498, "b": 8.448, "c": 14.425, "beta": 112.99}, "sites": [["K", "4e", 0.0374, 0.1515, 0.3026], ["Dy", "4e", 0.3304, 0.244, 0.5858], ["H", "4e", 0.0344, 0.0368, 0.9213], ["H", "4e", 0.2695, 0.0334, 0.9172], ["C", "4e", 0.3659, 0.5332, 0.733], ["C", "4e", 0.4113, 0.0376, 0.7791], ["S", "4e", 0.2636, 0.6656, 0.0274], ["O", "4e", 0.0531, 0.7427, 0.961], ["O", "4e", 0.1766, 0.0931, 0.945], ["O", "4e", 0.2168, 0.052, 0.1707], ["O", "4e", 0.2466, 0.0068, 0.5034], ["O", "4e", 0.2625, 0.1278, 0.723], ["O", "4e", 0.3024, 0.6891, 0.1336], ["O", "4e", 0.3482, 0.6088, 0.804], ["O", "4e", 0.3942, 0.554, 0.3449], ["O", "4e", 0.4502, 0.7365, 1.0073]], "relaxed_in": "r²SCAN+rVV10", "starting_structure": "a calculated one from the Materials Project"}, "ground_state": {"method": "r²SCAN+rVV10", "program": "our DFT code", "energy_above_hull_meV_per_atom": 14, "magnetic_order_without_4f_moments": "none"}, "notes_on_the_results": {"notes": ["What a shell has below the lowest energy that is counted, as in the 2s bands of N, O and F, is left out, so its count can be short. That limit may run through a band here, so the marks and centres of C 2p may depend on it.", "The highest energy at which K 3p holds most of the states is −11.05 eV, and the next band begins 0.35 eV above that."]}, "run_times": {"this_property": ["Our DFT code, r²SCAN+rVV10 single point with density of states (64 atoms, 36 k-points, 315-point k-mesh for the density of states): 3.1 min on 16 vCPUs (AMD EPYC)."]}}